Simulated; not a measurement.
{"formula": "K2PdBr4", "space_group": "P4/mmm", "property": "Seebeck coefficient against doping and temperature", "of": {"carriers": "electrons"}, "method": {"name": "Boltzmann equation at a constant relaxation time, on r²SCAN's bands with spin–orbit coupling and without rVV10", "program": "The DFT code and BoltzTraP2 26.3.1", "known_error": "In our only tests with gaps over 1 eV in r²SCAN, on three oxides and TiCoSb, whose gaps reach 2.2 eV, it fell short of all 14 measured coefficients, typically by a third."}, "notes": ["BoltzTraP2 interpolated the bands from 112 k-points that symmetry leaves distinct, and misses further points near the edges by about 1 meV.", "Each mass is that of one parabolic band with as many electrons and the same conductivity or Seebeck coefficient. Those are of the electrons alone, and count the undoped crystal's own among them.", "While one sign of carrier conducts, the coefficient depends on how the relaxation time changes with energy, and not on its length. The second set of values has scattering in proportion to the density of states, which in doped crystals missed measurements by more, nearly always falling short, and sometimes had the wrong sign.", "The highest power factor is sought among the dopings of 10¹⁷ to 10²¹ per cm³ that give the coefficient the carriers' own sign, and leave the Fermi level within 0.5 eV of the gap.", "Doping only moves the Fermi level in the static crystal's bands, which is crude at 10²¹ per cm³. Phonon drag and polarons are left out, and whether the crystal can be so doped or so heated isn't calculated.", "The remaining notes are on the crystal's structure and ground state.", "In our tests on compounds of Rh, Ir, Pd, Pt or Au with oxygen or a halogen, the gap in r²SCAN+rVV10 was typically 30 to 50% narrower than HSE06's, which may itself be too wide."], "caution": "Some of these results are doubtful; see the notes after them.", "structure": {"cell": {"a": 7.362, "c": 4.205}, "sites": [["K", "2e", 0, 0.5, 0.5], ["Pd", "1a", 0, 0, 0], ["Br", "4j", 0.2358, 0.2358, 0]], "relaxed_in": "r²SCAN+rVV10", "starting_structure": "a measured one from the Crystallography Open Database"}, "values": {"net_doping_per_cm3": [1e+18, 1e+19, 1e+20, 1e+21], "seebeck_coefficient_microvolt_per_K": {"300 K": [-522, -326, -148, -40], "600 K": [-619, -422, -231, -73], "900 K": [-662, -471, -276, -97]}, "seebeck_coefficient_with_scattering_by_density_of_states_microvolt_per_K": {"300 K": [-464, -269, -100, -28], "600 K": [-558, -361, -174, -47], "900 K": [-611, -416, -224, -64]}, "seebeck_coefficient_by_axis_microvolt_per_K": {"a": {"300 K": [-522, -326, -149, -40], "600 K": [-620, -423, -232, -74], "900 K": [-668, -473, -278, -98]}, "c": {"300 K": [-506, -310, -127, 1], "600 K": [-577, -379, -184, -16], "900 K": [-449, -416, -220, -39]}}, "conductivity_over_relaxation_time_1e18_per_ohm_m_s": {"300 K": [0.034, 0.34, 3.3, 27], "600 K": [0.032, 0.32, 3.1, 26], "900 K": [0.03, 0.29, 2.8, 24]}, "conductivity_over_relaxation_time_by_axis_1e18_per_ohm_m_s": {"a": {"300 K": [0.049, 0.49, 4.8, 40], "600 K": [0.046, 0.46, 4.5, 38], "900 K": [0.043, 0.42, 4.1, 35]}, "c": {"300 K": [0.0042, 0.042, 0.37, 1.2], "600 K": [0.0031, 0.031, 0.28, 1.1], "900 K": [0.0025, 0.022, 0.21, 0.99]}}, "undoped_seebeck_coefficient_microvolt_per_K": {"900 K": -632}, "undoped_seebeck_coefficient_with_scattering_by_density_of_states_microvolt_per_K": {"900 K": -746}, "undoped_seebeck_coefficient_by_axis_microvolt_per_K": {"a": {"900 K": -812}, "c": {"900 K": 644}}, "undoped_conductivity_over_relaxation_time_1e18_per_ohm_m_s": {"900 K": 0.0051}, "undoped_conductivity_over_relaxation_time_by_axis_1e18_per_ohm_m_s": {"a": {"900 K": 0.0068}, "c": {"900 K": 0.0019}}, "undoped_carriers_of_each_sign_per_cm3": {"900 K": 1.6e+17}, "fermi_level_above_the_conduction_band_bottom_eV": {"300 K": [-0.09, -0.03, 0.05, 0.24], "600 K": [-0.24, -0.12, 0.01, 0.23], "900 K": [-0.41, -0.24, -0.05, 0.22]}, "conductivity_mass_in_electron_masses": {"300 K": [0.82, 0.82, 0.85, 1.0], "600 K": [0.89, 0.89, 0.91, 1.1], "900 K": [0.97, 0.98, 0.99, 1.2]}, "seebeck_mass_in_electron_masses": {"300 K": [1.2, 1.3, 1.3, 1.3], "600 K": [1.3, 1.3, 1.3, 1.3], "900 K": [1.3, 1.3, 1.3, 1.2]}, "highest_power_factor_over_relaxation_time_1e10_W_per_m_K2_s": {"300 K": 7.5, "600 K": 20, "900 K": 29}, "doping_at_that_power_factor_per_cm3": {"300 K": 2e+20, "600 K": 3e+20, "900 K": 4e+20}, "seebeck_coefficient_at_that_power_factor_microvolt_per_K": {"300 K": -112, "600 K": -146, "900 K": -166}, "gap_of_these_bands_eV": 1.29}, "ground_state": {"method": "r²SCAN+rVV10", "program": "dft", "energy_above_hull_meV_per_atom": 0, "magnetic_order": "none"}, "notes_on_the_results": {"notes": ["The bands have a gap of 1.29 eV, against a gap of 1.37 eV without spin–orbit coupling.", "Within 0.3 eV of their bottom, the conduction bands have minima at M (one valley). Valleys with a barrier of under 15 meV between them count as one.", "The undoped values hang on the gap, and the coefficient above all on the assumption that electrons and holes have the same relaxation time. At 300 and 600 K the gap is too wide for the sums to give them.", "The values without an axis are for grains of all orientations side by side. It can conduct under 5% as well along c as it does at best, so the coefficient there is of little use, and a few carriers of the other sign can set it."]}, "run_times": {"this_property": ["r²SCAN single point, 2 runs (7 atoms): 6 s (54 k-points) and 8 s (160 k-points) on 4 vCPUs (AMD EPYC).", "r²SCAN single point with band energies, 3 runs (7 atoms, 54 k-points): from 6 s (bands at 7 k-points) to 10 s (bands at 46 k-points) on 4 vCPUs (AMD EPYC), summing to 23 s.", "r²SCAN+SOC single point with band energies, 3 runs (7 atoms, 54 k-points): from 9 s (bands at 27 k-points) to 21 s (bands at 86 k-points) on 16 vCPUs (Intel Xeon), summing to 39 s.", "BoltzTraP2, band interpolation and Boltzmann transport (7 atoms, 9 bands, 112 irreducible k-points): 5 s on 4 vCPUs (AMD EPYC).", "BoltzTraP2, band interpolation and search for valleys (7 atoms, 9 bands, 112 irreducible k-points): 3 s on 4 vCPUs (AMD EPYC).", "Together these used 13 vCPU-minutes."]}}